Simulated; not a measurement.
{"formula": "CaCu6Ga12", "space_group": "R-3m", "property": "Bader charges", "method": {"name": "r²SCAN, with Bader's analysis of the density", "program": "our DFT code", "known_error": "In our tests on over 100 crystals, our DFT code's and VASP's mean charges of an element differed by 0.01 e in the median, and by about 0.3 e at most, in perchlorates, where our DFT code's match a calculation with all the electrons."}, "notes": ["Sites are numbered by element in the order of the structure's list, and are given only where an element's atoms differ by 0.05 e or more.", "A Bader charge is not an oxidation state: in a salt it's usually smaller, and in an alloy it also counts how the atoms share the space.", "Our own script averages the atoms' charges, and gives any maximum of the density on a bond between two like atoms of a non-metal or metalloid to those atoms.", "Electrons between the atoms, as in an electride, count as an atom's unless the density has a maximum there."], "values": {"mean_charges_e": {"Ca": 1.42, "Cu": -0.27, "Ga": 0.02}, "charges_of_unlike_sites_e": {"Ga1": 0.05, "Ga2": -0.01}, "mean_basin_volumes_Å3": {"Ca": 15.4, "Cu": 14.4, "Ga": 17.2}}, "structure": {"cell": {"a": 11.119, "c": 8.622}, "sites": [["Ca", "3a", 0, 0, 0], ["Cu", "18h", 0.1413, 0.8587, 0.5702], ["Ga", "18g", 0.3867, 0, 0.5], ["Ga", "18h", 0.0837, 0.9163, 0.3107]], "relaxed_in": "r²SCAN", "starting_structure": "a calculated one from the Alexandria database"}, "ground_state": {"method": "r²SCAN", "program": "our DFT code", "energy_above_hull_meV_per_atom": 124, "magnetic_order": "none"}, "run_times": {"this_property": ["Our DFT code, r²SCAN single point with Bader charges (19 atoms, 7×7×7 k-mesh): 33 s on 16 vCPUs (Intel Xeon)."]}}